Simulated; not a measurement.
{"series": "Core levels after adsorption of compounds of B on bare Si(100), with buckled dimers (p(2×2))", "what_changes": "the ligands", "about": "These values are gathered from the members' own records, and the series may have further members that aren't given here. A pair of members is compared in the methods that have both. The methods disagree on it if two put it in opposite orders, each by more than any stated margin, and it's otherwise too close to tell if one is within that margin. Signs are counted likewise. A percentage is null where the mean size is within the margin. Agreement between methods doesn't show that they're right.", "quantities": [{"quantity": "B 1s binding energy from the clean face's vacuum level, in eV", "methods_and_checks": ["Plane-wave PAW DFT in VASP 6.6.1, as the difference of total energies with and without a core hole, corrected on a surface for the hole's periodic images. Each functional takes the same structure, which r²SCAN+rVV10 in our DFT code relaxed, mostly from a learned potential's proposal. Each element's binding energies are tied to one measured line, so the functionals' agreement on their size shows little, and it's their changes between members that test them. The runs have a frozen core, and on our test molecules r²SCAN's 2p shifts of Al, Si, P and S were on average 6 to 7% larger than all-electron PySCF's, by up to 0.6 eV, and some metals' were off by as large a share or more. A small shift whose initial- and final-state parts nearly cancel can be off by a larger one. A member with unlike atoms of an element gives the sort that its note names. Unless the quantity names an element, that atom can be of another element from one member to the next, as the one that binds comes first. Outside metals each face has its own zero, its vacuum level, so a change of binding energy between faces includes that of their potentials, and spectra wouldn't show it as it stands. Members can differ in their site and coverage, and their own records have the known errors."], "members": [{"member": "BH3", "note": "1s of B in BH3, bonded to 3 H, and to 2 Si of the surface; its own record has a doubt; its sort is unchecked against measurements", "r²SCAN": 193.5, "HSE06": 193.37, "PBEsol": 193.69}, {"member": "BMe3", "note": "1s of B in BMe3, bonded to 3 C, and to Si of the surface; its sort is unchecked against measurements", "r²SCAN": 192.05, "HSE06": 191.86, "PBEsol": 192.37}], "agreement": {"margin": 0.1, "all methods": {"on_each_member's_sign": {"agree": 2, "disagree": 0}, "on_each_pair's_order": {"agree": 1, "disagree": 0}}, "HSE06 against r²SCAN": {"on_each_member's_sign": {"agree": 2, "disagree": 0}, "on_each_pair's_order": {"agree": 1, "disagree": 0}, "mean_difference": -0.16, "mean_absolute_difference_as_percent_of_the_mean_size": 0.1, "mean_absolute_difference_in_changes_between_members_as_percent_of_their_mean_size": 4.1}, "PBEsol against r²SCAN": {"on_each_member's_sign": {"agree": 2, "disagree": 0}, "on_each_pair's_order": {"agree": 1, "disagree": 0}, "mean_difference": 0.255, "mean_absolute_difference_as_percent_of_the_mean_size": 0.1, "mean_absolute_difference_in_changes_between_members_as_percent_of_their_mean_size": 9.0}}}, {"quantity": "shift of the named atom's line from the free molecule's, in eV", "methods_and_checks": ["Plane-wave PAW DFT in VASP 6.6.1, as the difference of total energies with and without a core hole, corrected on a surface for the hole's periodic images. Each functional takes the same structure, which r²SCAN+rVV10 in our DFT code relaxed, mostly from a learned potential's proposal. Each element's binding energies are tied to one measured line, so the functionals' agreement on their size shows little, and it's their changes between members that test them. The runs have a frozen core, and on our test molecules r²SCAN's 2p shifts of Al, Si, P and S were on average 6 to 7% larger than all-electron PySCF's, by up to 0.6 eV, and some metals' were off by as large a share or more. A small shift whose initial- and final-state parts nearly cancel can be off by a larger one. A member with unlike atoms of an element gives the sort that its note names. Unless the quantity names an element, that atom can be of another element from one member to the next, as the one that binds comes first. Outside metals each face has its own zero, its vacuum level, so a change of binding energy between faces includes that of their potentials, and spectra wouldn't show it as it stands. Members can differ in their site and coverage, and their own records have the known errors."], "members": [{"member": "BH3", "note": "1s of B in BH3, bonded to 3 H, and to 2 Si of the surface; counted from free BH3's B bonded to 3 H; its own record has a doubt; its sort is unchecked against measurements", "r²SCAN": -4.34, "HSE06": -4.32, "PBEsol": -4.5}, {"member": "BMe3", "note": "1s of B in BMe3, bonded to 3 C, and to Si of the surface; counted from free BMe3's B bonded to 3 C; its sort is unchecked against measurements", "r²SCAN": -3.86, "HSE06": -3.98, "PBEsol": -3.79}], "agreement": {"margin": 0.1, "all methods": {"on_each_member's_sign": {"agree": 2, "disagree": 0}, "on_each_pair's_order": {"agree": 1, "disagree": 0}}, "HSE06 against r²SCAN": {"on_each_member's_sign": {"agree": 2, "disagree": 0}, "on_each_pair's_order": {"agree": 1, "disagree": 0}, "mean_difference": -0.05, "mean_absolute_difference_as_percent_of_the_mean_size": 1.7, "mean_absolute_difference_in_changes_between_members_as_percent_of_their_mean_size": 29.2}, "PBEsol against r²SCAN": {"on_each_member's_sign": {"agree": 2, "disagree": 0}, "on_each_pair's_order": {"agree": 1, "disagree": 0}, "mean_difference": -0.045, "mean_absolute_difference_as_percent_of_the_mean_size": 2.8, "mean_absolute_difference_in_changes_between_members_as_percent_of_their_mean_size": 47.9}}}, {"quantity": "shift from the substrate's own line, of a surface atom that the species has changed, in eV", "methods_and_checks": ["Plane-wave PAW DFT in VASP 6.6.1, as the difference of total energies with and without a core hole, corrected on a surface for the hole's periodic images. Each functional takes the same structure, which r²SCAN+rVV10 in our DFT code relaxed, mostly from a learned potential's proposal. Each element's binding energies are tied to one measured line, so the functionals' agreement on their size shows little, and it's their changes between members that test them. The runs have a frozen core, and on our test molecules r²SCAN's 2p shifts of Al, Si, P and S were on average 6 to 7% larger than all-electron PySCF's, by up to 0.6 eV, and some metals' were off by as large a share or more. A small shift whose initial- and final-state parts nearly cancel can be off by a larger one. A member with unlike atoms of an element gives the sort that its note names. Unless the quantity names an element, that atom can be of another element from one member to the next, as the one that binds comes first. Outside metals each face has its own zero, its vacuum level, so a change of binding energy between faces includes that of their potentials, and spectra wouldn't show it as it stands. Members can differ in their site and coverage, and their own records have the known errors."], "members": [{"member": "BH3", "note": "2p3/2 of surface Si bonded to 3 Si, and to B of the species; its own record has a doubt; its sort is unchecked against measurements", "r²SCAN": -0.19, "HSE06": -0.2, "PBEsol": -0.17}, {"member": "BMe3", "note": "2p3/2 of surface Si bonded to 3 Si, and to B of the species; its sort is unchecked against measurements", "r²SCAN": -0.45, "HSE06": -0.43, "PBEsol": -0.38}], "agreement": {"margin": 0.1, "all methods": {"on_each_member's_sign": {"agree": 2, "disagree": 0}, "on_each_pair's_order": {"agree": 1, "disagree": 0}}, "HSE06 against r²SCAN": {"on_each_member's_sign": {"agree": 2, "disagree": 0}, "on_each_pair's_order": {"agree": 1, "disagree": 0}, "mean_difference": 0.005, "mean_absolute_difference_as_percent_of_the_mean_size": 4.7, "mean_absolute_difference_in_changes_between_members_as_percent_of_their_mean_size": 11.5}, "PBEsol against r²SCAN": {"on_each_member's_sign": {"agree": 2, "disagree": 0}, "on_each_pair's_order": {"agree": 1, "disagree": 0}, "mean_difference": 0.045, "mean_absolute_difference_as_percent_of_the_mean_size": 14.1, "mean_absolute_difference_in_changes_between_members_as_percent_of_their_mean_size": 19.2}}}]}